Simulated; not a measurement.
{"formula": "MgGaF5", "space_group": "C222_1", "property": "elastic stiffness", "method": {"name": "r²SCAN, from the stresses under strains of about 1% with the atoms relaxed, at 0 K", "program": "dft", "known_error": "In our tests of r²SCAN on semiconductors and insulators without moments, the bulk modulus was typically 6% from the measured one (167 crystals), and the shear modulus 4%, mostly too high (57)."}, "notes": ["The constants are the independent ones, in Voigt's notation, with x along a and y in the plane of a and b.", "The first three moduli are a polycrystal's, as Hill's means of Reuss's and Voigt's bounds, and they give the sound speeds and the Debye temperature. The hydrostatic bulk modulus is a single crystal's, in the limit of zero pressure. The minimum conductivity is Cahill's estimate of what vibrations alone would carry in the same solid fully disordered, at high temperature, and isn't the crystal's.", "An elastically stable crystal can still have unstable vibrations.", "The remaining notes are on the crystal's structure and ground state.", "The gap of a halide in r²SCAN is typically 25 to 35% too narrow, by our tests."], "structure": {"cell": {"a": 4.744, "b": 14.141, "c": 4.575}, "sites": [["Mg", "4b", 0, 0.1887, 0.25], ["Ga", "4b", 0, 0.4083, 0.25], ["F", "4a", 0.6626, 0, 0], ["F", "8c", 0.1716, 0.3026, 0.0338], ["F", "8c", 0.1953, 0.1018, 0.9973]], "relaxed_in": "r²SCAN", "starting_structure": "a calculated one, made by putting other elements into a structure from the Materials Project or the Crystallography Open Database and relaxing it with the learned potential PET-OMat"}, "values": {"bulk_modulus_GPa": 89.0, "shear_modulus_GPa": 48.3, "young_modulus_GPa": 123, "poisson_ratio": 0.27, "elastically_stable": true, "elastic_constants_GPa": {"C11": 126, "C12": 52.6, "C13": 66.0, "C22": 155, "C23": 70.3, "C33": 150, "C44": 58.5, "C55": 71.5, "C66": 39.7}, "density_g_per_cm3": 4.09, "hydrostatic_bulk_modulus_GPa": 88.3, "bulk_modulus_bounds_GPa": [88.3, 89.8], "shear_modulus_bounds_GPa": [46.7, 50.0], "universal_anisotropy_index": 0.37, "bulk_over_shear_modulus": 1.84, "young_moduli_along_x_y_z_GPa": [92.8, 117, 101], "linear_compressibilities_along_x_y_z_per_TPa": [5.01, 3.48, 2.84], "longitudinal_sound_speed_km_per_s": 6.13, "transverse_sound_speed_km_per_s": 3.44, "mean_sound_speed_km_per_s": 3.83, "debye_temperature_K": 513, "minimum_lattice_thermal_conductivity_W_per_m_K": 1.5}, "ground_state": {"method": "r²SCAN", "program": "dft", "energy_above_hull_meV_per_atom": 17, "magnetic_order": "none"}, "run_times": {"this_property": ["r²SCAN relaxation in a fixed cell for the elastic constants, 4 runs (14 atoms, 120 k-points): from 12 s (2 steps) to 43 s (4 steps) on 4 vCPUs, summing to 1.7 min.", "r²SCAN relaxation in a fixed cell for the elastic constants, 3 runs (14 atoms, 120 k-points, 4 steps): 12 to 38 s each on 16 vCPUs (AMD EPYC), summing to 64 s.", "Together these used 24 vCPU-minutes."]}}